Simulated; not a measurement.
{"material": "amorphous Hf₀.₉Al₀.₁O₁.₆₇N₀.₁₉ on GaN", "family": "amorphous insulators on GaN and silicon carbide", "design": {"channel": "GaN", "host": "Hf", "guest": "Al", "share": 0.1, "nitrogen": 0.1}, "what": "band alignment of amorphous Hf₀.₉Al₀.₁O₁.₆₇N₀.₁₉ on GaN(0001)", "method": "The line-up is the mean of 10 stacks in r²SCAN, and the insulator's edges are the median of 6 vibrating cells in dielectric-dependent PBE0. All were quenched with the learned potential PET-MAD. The channel's edges are HSE06's, with spin–orbit coupling. The code is our DFT code, but for the channel's lattice and spin–orbit shift and the permittivity, which are VASP's. The interfaces are abrupt, with no interlayer. A stack has a gap if r²SCAN gives it over 0.3 eV at its one k-point. The others are averaged in, and the barriers are unsound if they are the majority. The optical permittivity is from r²SCAN in VASP.", "check_against_measurements": {"summary": "Barriers for holes were compared with 18 photoemission values from three groups, mostly of simple oxides on GaN. A change of insulator within one group's values was 0.63 eV off, against 1.03 eV for predicting no change, but among the metal oxides alone it was hardly better than predicting no change. Barriers for electrons failed the same check (1.6 eV off, no better than no change), and oxynitrides, the interface's own dipole and the other properties are unchecked.", "properties": {"barrier for holes": {"bar": "missed, with an error in a change of 0.63 eV, where 0.5 was allowed and predicting no change gives 1.03", "least_change_taken_as_resolved": "0.65 eV"}}, "failed": {"barrier for electrons": "an error in a change of 1.63 eV, against a bar of 0.50 and 1.60 for predicting no change"}}, "known_limit": "Against 12 measured cases on GaN and SiC, ten of this method's conduction edges were within about 0.8 eV, as often high as low. MgO's was about 3 eV too low, and that of an oxide of Al and Ti 1.5 eV too high. So a change in the barrier for electrons between insulators was no better than predicting none.", "caveats": ["By our own rule, a cell is partly crystallised if its cations' strongest Bragg peak is over half a perfect crystal's. Glassy ones have 0.15 to 0.4 of it, and some lie between.", "The hybrid's gaps of these glasses can miss those of real films by about 2 eV either way. Silica's is 9.9 eV against a measured 8.9 (Afanas'ev and Stesmans, 2000), and MgO's barriers on GaN are 2.3 eV for holes and 0.1 for electrons, against a measured 1.2 and 2.8 (Supardan and colleagues, 2019)."], "against_photoemission": "This very pair wasn't compared. In the check's HfO₂ on GaN, the barrier for holes is 0.31 eV above the median of 2 series of measurements (whose values span 1.3 eV). Nitrogen moves the valence edge, and this design may miss by another amount.", "percent_of_stacks_with_a_gap": 100.0, "channel_gap_ev": 3.154, "values": {"electron_barrier_ev": 1.583, "hole_barrier_ev": 0.778, "insulator_gap_ev": 5.515, "density_g_cm3": 8.524, "optical_permittivity": 4.188}, "standard_errors_of_sampling": {"electron_barrier_ev": 0.089, "hole_barrier_ev": 0.092, "insulator_gap_ev": 0.041, "density_g_cm3": 0.106, "optical_permittivity": 0.05}, "partly_crystallised_but_counted_with_the_rest": {"stacks": "2 of 10", "cells_of_the_glass": "0 of 6"}, "definitions": "The barrier for holes is the channel's valence edge less the insulator's, and that for electrons is the insulator's conduction edge less the channel's. By our own rule, the glass's valence edge passes over one filled level for every 20 anions, which in oxides usually puts it 0.2 to 0.7 eV under the highest, and with nitrogen can put it further. Its conduction edge passes over up to as many empty levels that are spread over fewer than ten atoms.", "run_times": ["r²SCAN and HSE06 on the channel's crystal in our DFT code (4 atoms): 11 s on 16 vCPUs (Intel Xeon).", "melt, quench and vibrations of the glass with PET-MAD, 6 runs (103 atoms): 1,560 to 2,195 s each on 4 vCPUs (AMD EPYC).", "r²SCAN relaxation of the glass in our DFT code, 6 runs (103 atoms): 261 to 811 s each on 16 vCPUs (Intel Xeon).", "levels of the glass in our DFT code, once with HSE06 and twice with dielectric-dependent PBE0, 6 runs (103 atoms): 676 to 2,539 s each on 16 vCPUs (Intel Xeon).", "melt and quench of the insulator on the channel with PET-MAD, 10 runs (285 atoms): 1,154 to 3,133 s each on 16 vCPUs (AMD EPYC).", "r²SCAN relaxation of the stack in our DFT code, 10 runs (375 atoms): 382 to 754 s each on 16 vCPUs (Intel Xeon)."]}